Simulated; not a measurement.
{"material": "amorphous SiO₂/largely crystalline HfO₂ with an oxide layer of 50% Ta and 50% W, at 3.6×10¹⁴ cations/cm²", "family": "thinner and thicker dipole layers between amorphous silica and largely crystalline hafnia", "design": {"dopant": "W", "codopant": "Ta", "share": 50, "cations": 4}, "added_cations_1e14_per_cm2": {"Ta": 1.81, "W": 1.81}, "method": "Learned potentials made this structure. NEP89 quenched the two films, and PET-MAD relaxed them, and then, with every mass set to 25 u, melted the middle of the stack at 5000 K, held it at 3200 K for 4.5 ps, cooled it to 1400 K in 9 ps and then to 100 K, and relaxed it. r²SCAN at 500 eV (PAW, Γ point, dipole correction) then relaxed it for up to 12 steps, towards 0.12 eV/Å. Atoms tagged 0 stayed where the potentials put them, and those tagged 2 moved as one body. The undoped stacks' and crystalline oxides' values were calculated beforehand in the DFT code, with the same PAW files. A threshold shift is the vacuum step of a blank, which is the same stack with a layer of HfO₂, less this stack's. The blank's layer has as many cations as this one. What HSE06 adds to the blank is taken from a blank with eight. No cell was tested for whether bonds still join the silica to the hafnia.", "check_against_measurements": "At this dose the method failed its check. With La, Al and Y, mean shifts from the blank were 0.165 V off, where predicting no shift gives 0.166, though the three came out in the measured order. From the stack with no layer, which wasn't the check's zero, they were 0.05 V off. The measured values were interpolated or scaled from other doses, and the other elements and quantities are unchecked at this one. Measured with Ta alone, in other stacks: about +0.1 V from a cap of unknown dose (Sato et al., VLSI Symposium 2008). No measured shift was compared for W.", "limits": "There is no silicon channel, gate metal or fixed charge, and the layer was put at the interface by hand. The potentials have no explicit long-range electrostatics. PET-MAD's energies favour large dipoles more than r²SCAN's do, so it probably exaggerates differences between layers. The slab's free faces can set its gap. The melt's height is fixed by an assumed volume for each oxide, which the added thickness mostly repeats.", "note": "This is one small glass. Its step scatters from glass to glass by 0.6 to 1.2 V, depending on the layer, so only the mean of many is a prediction. A state's shares are as the DFT code divides it among the atoms, and another division would give other shares.", "zero_of_the_shifts": "The blank only adds HfO₂ to HfO₂, which should shift nothing, yet its vacuum step lies 0.21 ± 0.05 V from that of the stack with no layer, for an unknown cause. So the zero of these shifts is unsure by about that much, and those from the blank were mostly more negative than the measured ones. This layer's mean shift is negative from the blank and positive from the stack with no layer, so the calculation doesn't show which way it moves a threshold.", "threshold_shift_of_all_cells_V": {"mean": -0.165, "standard_error": 0.078, "cells": 126, "mean_from_the_stack_with_no_layer": 0.047}, "r2SCAN": {"vacuum_step_hafnia_less_silica_eV": -0.75, "slab_gap_eV": 2.677, "highest_filled_state_shares": {"Si": 0.0, "O": 0.96, "Hf": 0.04, "Ta": 0.0, "W": 0.0}, "lowest_empty_state_shares": {"Si": 0.01, "O": 0.38, "Hf": 0.06, "Ta": 0.02, "W": 0.54}, "threshold_shift_V": -0.993, "largest_force_left_eV_per_angstrom": 0.07, "dopants": {"Ta": {"effective_coordination_number": 4.99, "oxygen_bond_angstrom": 1.934, "share_of_its_oxygens_on_Si": 0.33, "share_of_its_oxygens_on_Hf": 0.56}, "W": {"effective_coordination_number": 4.22, "oxygen_bond_angstrom": 1.817, "share_of_its_oxygens_on_Si": 0.22, "share_of_its_oxygens_on_Hf": 0.56}}, "Si_O_Si_bridges": 41, "oxygens_on_one_Si": 14, "O_O_bonds": 0}, "structure_from_the_learned_potentials": {"cell_angstrom": [10.5, 10.5, 29.0], "elements": "Si O O O O O O Si O Si O O Si O Si Si O O O O O O O Si O Si Si Si O Si O O Si O Si O O O Si Si O O O O O O Si Si O O O O O O Si Si O O O O O Si Si O O O O Si O Si O Si O Hf Hf O Hf Hf Hf O O Hf Hf O O Hf Hf O Hf O O O O O O O Hf O Hf Hf O O O Hf O O O O O O Hf O O Hf O O O Hf O O O Hf O O O Hf O Hf O O O O O O O Hf Hf O Hf Hf O O O O Ta O O O O O O O O O Ta W O O W", "tags": "000101010101000101100110101010011100000101101001111000110010110010111110122221212221221211212122211112212211221111111222222112211121212112212111111111111111111", "positions_angstrom": [[4.192, 7.309, 6.522], [10.113, 2.678, 7.198], [5.676, 0.878, 5.4], [6.303, 3.484, 10.757], [7.445, 2.252, 6.905], [3.196, 2.096, 14.106], [2.158, 2.069, 6.676], [3.637, 8.265, 11.639], [2.629, 6.923, 6.294], [1.839, 1.096, 17.522], [1.363, 6.406, 8.622], [1.976, 5.204, 10.919], [7.486, 5.762, 8.856], [6.693, 7.176, 8.743], [5.198, 10.013, 6.219], [8.247, 0.343, 10.021], [8.448, 8.192, 6.655], [7.925, 5.405, 10.355], [9.221, 0.27, 11.329], [10.499, 6.681, 6.255], [5.989, 3.708, 5.532], [3.968, 3.271, 9.926], [2.311, 7.761, 10.826], [3.377, 1.341, 7.472], [10.132, 4.085, 11.25], [1.363, 6.176, 6.995], [1.196, 3.993, 11.673], [5.959, 2.256, 6.282], [3.639, 9.498, 12.657], [1.162, 3.162, 7.358], [6.44, 9.789, 7.24], [8.666, 5.604, 12.756], [1.352, 6.554, 10.248], [7.848, 2.194, 12.445], [8.837, 1.728, 7.503], [5.156, 6.067, 6.162], [8.263, 9.516, 9.058], [6.666, 4.734, 7.902], [5.213, 7.354, 9.36], [4.584, 5.702, 13.304], [4.788, 8.552, 5.616], [10.413, 1.786, 13.282], [4.982, 5.797, 9.97], [4.737, 2.256, 7.382], [6.758, 0.75, 10.555], [1.644, 3.34, 8.914], [6.424, 5.077, 6.308], [4.754, 1.821, 13.855], [5.149, 1.754, 12.295], [7.926, 4.726, 15.353], [1.396, 4.182, 13.283], [8.926, 6.031, 8.173], [8.643, 1.626, 9.11], [3.774, 10.405, 6.888], [6.523, 2.058, 11.499], [9.268, 5.472, 11.264], [4.245, 7.67, 8.119], [7.83, 5.786, 5.807], [4.862, 8.38, 10.543], [1.404, 4.589, 6.671], [1.079, 6.704, 13.442], [9.052, 1.121, 12.73], [8.938, 6.659, 6.662], [8.978, 0.225, 6.89], [2.422, 5.682, 18.69], [2.813, 1.052, 8.969], [10.298, 6.643, 10.756], [2.598, 2.447, 9.841], [1.858, 2.534, 11.288], [4.914, 4.326, 10.667], [6.05, 5.767, 13.898], [8.029, 9.513, 7.448], [8.373, 7.135, 15.945], [9.535, 1.516, 23.173], [4.287, 9.349, 22.072], [0.788, 7.91, 23.597], [6.036, 1.514, 23.174], [1.321, 2.486, 14.464], [9.535, 6.765, 23.172], [1.166, 1.508, 16.135], [2.537, 8.232, 21.78], [7.785, 9.352, 22.076], [2.537, 6.762, 23.169], [5.751, 0.463, 18.502], [0.783, 5.469, 23.539], [0.786, 4.098, 22.071], [9.286, 2.95, 19.521], [7.781, 5.472, 23.546], [4.404, 9.338, 17.951], [0.824, 8.066, 19.858], [7.787, 2.664, 23.6], [3.541, 5.52, 14.56], [6.036, 2.984, 21.784], [4.075, 9.078, 19.934], [7.787, 7.913, 23.6], [4.286, 7.91, 23.598], [7.785, 4.102, 22.074], [4.786, 6.775, 19.133], [8.563, 5.635, 17.281], [4.952, 9.091, 14.259], [0.992, 10.441, 18.189], [2.536, 2.982, 21.779], [4.284, 2.661, 23.598], [4.445, 2.143, 18.523], [7.781, 0.222, 23.548], [9.524, 0.262, 21.589], [9.096, 7.913, 13.707], [6.731, 8.256, 14.088], [0.789, 2.66, 23.598], [2.532, 0.258, 21.587], [6.015, 5.34, 19.423], [9.569, 3.9, 17.759], [4.695, 3.762, 19.702], [0.706, 8.528, 17.493], [4.389, 4.574, 12.194], [4.58, 8.623, 16.089], [2.674, 8.316, 17.966], [0.787, 9.348, 22.072], [9.535, 8.236, 21.784], [6.031, 0.261, 21.588], [0.783, 0.219, 23.541], [4.286, 4.099, 22.071], [2.533, 5.508, 21.587], [7.514, 9.712, 16.492], [7.808, 6.406, 18.995], [6.036, 6.762, 23.173], [6.03, 5.511, 21.586], [7.751, 10.22, 18.41], [9.328, 8.792, 18.174], [6.643, 4.735, 17.489], [4.287, 0.219, 23.544], [7.815, 9.001, 20.018], [6.037, 8.235, 21.785], [2.296, 2.554, 18.228], [9.524, 5.512, 21.587], [9.326, 7.571, 19.731], [2.851, 7.335, 19.743], [9.536, 2.986, 21.784], [2.536, 1.512, 23.171], [1.145, 4.47, 18.065], [4.286, 5.468, 23.543], [5.008, 2.967, 16.918], [7.688, 3.939, 19.986], [0.573, 3.855, 19.9], [7.808, 6.565, 14.141], [5.674, 3.086, 14.435], [1.475, 6.984, 16.052], [7.569, 2.163, 16.366], [8.544, 0.171, 13.939], [3.406, 0.538, 17.49], [1.125, 4.284, 15.786], [4.211, 7.182, 12.772], [10.326, 6.38, 18.062], [5.265, 0.482, 14.577], [8.712, 9.204, 15.088], [1.725, 5.821, 14.751], [8.849, 1.23, 18.799], [10.413, 9.304, 15.792], [6.604, 3.49, 15.98]]}, "structure_after_r2SCAN": {"cell_angstrom": [10.5, 10.5, 29.0], "elements": "Si O O O O O O Si O Si O O Si O Si Si O O O O O O O Si O Si Si Si O Si O O Si O Si O O O Si Si O O O O O O Si Si O O O O O O Si Si O O O O O Si Si O O O O Si O Si O Si O Hf Hf O Hf Hf Hf O O Hf Hf O O Hf Hf O Hf O O O O O O O Hf O Hf Hf O O O Hf O O O O O O Hf O O Hf O O O Hf O O O Hf O O O Hf O Hf O O O O O O O Hf Hf O Hf Hf O O O O Ta O O O O O O O O O Ta W O O W", "tags": "000101010101000101100110101010011100000101101001111000110010110010111110122221212221221211212122211112212211221111111222222112211121212112212111111111111111111", "positions_angstrom": [[4.192, 7.309, 6.522], [10.113, 2.678, 7.198], [5.676, 0.878, 5.4], [6.233, 3.464, 10.87], [7.445, 2.252, 6.905], [3.003, 1.821, 14.047], [2.158, 2.069, 6.676], [3.555, 8.194, 11.637], [2.629, 6.923, 6.294], [1.55, 0.775, 17.497], [1.363, 6.406, 8.622], [1.896, 5.133, 10.935], [7.486, 5.762, 8.856], [6.693, 7.176, 8.743], [5.198, 10.013, 6.219], [8.186, 0.348, 10.004], [8.448, 8.192, 6.655], [7.891, 5.353, 10.347], [9.089, 0.196, 11.341], [10.499, 6.681, 6.255], [5.989, 3.708, 5.532], [3.963, 3.269, 9.858], [2.237, 7.69, 10.827], [3.377, 1.341, 7.472], [10.089, 3.963, 11.205], [1.363, 6.176, 6.995], [1.143, 3.89, 11.666], [5.959, 2.256, 6.282], [3.518, 9.404, 12.672], [1.162, 3.162, 7.358], [6.44, 9.789, 7.24], [8.609, 5.343, 12.78], [1.284, 6.481, 10.255], [7.658, 2.028, 12.533], [8.837, 1.728, 7.503], [5.156, 6.067, 6.162], [8.263, 9.516, 9.058], [6.666, 4.734, 7.902], [5.213, 7.354, 9.36], [4.416, 5.583, 13.287], [4.788, 8.552, 5.616], [10.237, 1.663, 13.284], [4.984, 5.788, 9.98], [4.737, 2.256, 7.382], [6.676, 0.764, 10.463], [1.644, 3.34, 8.914], [6.424, 5.077, 6.308], [4.566, 1.594, 13.79], [4.986, 1.608, 12.23], [7.661, 4.435, 15.359], [1.305, 4.005, 13.287], [8.926, 6.031, 8.173], [8.643, 1.626, 9.11], [3.774, 10.405, 6.888], [6.389, 1.981, 11.511], [9.217, 5.344, 11.281], [4.245, 7.67, 8.119], [7.83, 5.786, 5.807], [4.808, 8.335, 10.569], [1.404, 4.589, 6.671], [0.921, 6.513, 13.48], [8.883, 0.974, 12.77], [8.938, 6.659, 6.662], [8.978, 0.225, 6.89], [2.113, 5.345, 18.714], [2.813, 1.052, 8.969], [10.232, 6.537, 10.778], [2.598, 2.437, 9.83], [1.848, 2.464, 11.263], [4.861, 4.313, 10.668], [5.912, 5.546, 13.796], [8.029, 9.513, 7.448], [8.25, 6.82, 15.917], [9.206, 1.153, 23.189], [3.958, 8.986, 22.088], [0.459, 7.547, 23.612], [5.706, 1.151, 23.189], [1.16, 2.274, 14.474], [9.206, 6.402, 23.188], [0.972, 1.178, 16.064], [2.208, 7.87, 21.795], [7.455, 8.989, 22.091], [2.207, 6.399, 23.185], [5.454, 0.119, 18.495], [0.453, 5.107, 23.554], [0.457, 3.736, 22.086], [8.976, 2.62, 19.536], [7.452, 5.109, 23.561], [4.098, 9.003, 17.989], [0.512, 7.734, 19.876], [7.458, 2.301, 23.615], [3.398, 5.402, 14.563], [5.707, 2.622, 21.799], [3.777, 8.711, 19.965], [7.458, 7.551, 23.615], [3.956, 7.548, 23.614], [7.455, 3.739, 22.089], [4.474, 6.417, 19.136], [8.287, 5.314, 17.286], [4.783, 8.886, 14.288], [0.674, 10.135, 18.155], [2.207, 2.619, 21.794], [3.954, 2.298, 23.613], [4.151, 1.802, 18.508], [7.452, -0.14, 23.563], [9.195, -0.1, 21.604], [8.848, 7.693, 13.635], [6.558, 8.013, 14.209], [0.459, 2.298, 23.613], [2.202, -0.105, 21.603], [5.71, 4.995, 19.432], [9.266, 3.581, 17.77], [4.406, 3.402, 19.69], [0.407, 8.203, 17.499], [4.187, 4.498, 12.145], [4.292, 8.403, 16.076], [2.371, 7.986, 17.995], [0.457, 8.986, 22.087], [9.205, 7.874, 21.8], [5.702, -0.101, 21.603], [0.453, -0.143, 23.556], [3.956, 3.737, 22.086], [2.203, 5.145, 21.602], [7.289, 9.42, 16.48], [7.517, 6.057, 19.009], [5.707, 6.399, 23.188], [5.701, 5.148, 21.602], [7.462, 9.884, 18.417], [9.032, 8.47, 18.196], [6.349, 4.431, 17.483], [3.957, -0.144, 23.559], [7.488, 8.659, 20.023], [5.708, 7.872, 21.8], [1.994, 2.232, 18.204], [9.194, 5.149, 21.602], [9.009, 7.247, 19.743], [2.536, 6.994, 19.768], [9.206, 2.624, 21.8], [2.207, 1.15, 23.186], [0.848, 4.139, 18.083], [3.956, 5.106, 23.558], [4.742, 2.618, 16.904], [7.368, 3.58, 19.996], [0.271, 3.504, 19.91], [7.66, 6.284, 14.137], [5.402, 2.898, 14.41], [1.252, 6.664, 16.097], [7.298, 1.858, 16.325], [8.411, -0.041, 13.937], [3.103, 0.195, 17.522], [0.941, 4.005, 15.772], [4.11, 7.092, 12.776], [10.034, 6.06, 18.069], [5.132, 0.284, 14.524], [8.469, 8.954, 15.054], [1.555, 5.575, 14.752], [8.531, 0.899, 18.828], [10.162, 8.97, 15.784], [6.323, 3.194, 15.981]]}, "run_times": ["melt and quench of 2 cells with the learned potential PET-MAD, 64 runs (159 atoms): 2,509 to 5,052 s each on 4 vCPUs (AMD EPYC, Intel Xeon).", "r²SCAN relaxation, 128 runs (159 atoms): 104 to 680 s each on 16 vCPUs (AMD EPYC, Intel Xeon).", "HSE06 single point, 4 runs (159 atoms): 399 to 726 s each on 16 vCPUs (AMD EPYC)."]}